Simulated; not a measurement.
{"formula": "YGa3Al2", "space_group": "C2/c", "property": "orbital make-up of the electronic states", "method": {"name": "r²SCAN, with Löwdin's projections of the states", "program": "our DFT code", "known_error": "In our tests on 61 crystals, our DFT code and VASP agreed within 0.05 eV on a centre and 1 point on a share nine times in ten, but another choice of orbitals often changes a share by 10 to 60% of itself, and typically moves a centre by 0.1 eV, or by 0.3 for an early metal's d and 0.7 for a metal's p."}, "notes": ["Our DFT code projects the states on free atoms' orbitals, made orthogonal by Löwdin's method, and our own script averages over energy, so counts and shares are approximate.", "A shell's centre is the mean energy of the middle 80% of its filled states, over all its element's atoms, and its marks are the means around their 10% and 90% points. Its count includes its share of the bonds, so a formally empty shell has one too.", "Energies are from the Fermi level, and states are counted down to −17 eV. A shell may have gaps between its marks, so its centre is a mean and needn't be a level. Weight in a distant band can pull a mark far out, and the centre too.", "Densities of states are of both spins, and are converged to about 5%, except beside narrow peaks and in dips. Those at the Fermi level are averaged over about 0.1 eV, so beside a steep edge they take in its tail.", "The rest of the states lies in shells that aren't named, such as most elements' outer s, or in no orbital, as between the atoms. Most metals' empty p shells aren't projected on, so their neighbours' counts and shares take in part of that weight.", "The d shell of Y is wide enough to take in part of the neighbours' states, so its weight in the filled states and at the Fermi level can be too high."], "values": {"filled_shells": {"Y 4d": {"electrons_per_atom": 2.1, "centre_eV": -2.38, "lower_mark_eV": -7.1, "upper_mark_eV": -0.5}, "Ga 4s": {"electrons_per_atom": 1.0, "centre_eV": -6.63, "lower_mark_eV": -10.1, "upper_mark_eV": -2.0}, "Ga 4p": {"electrons_per_atom": 2.1, "centre_eV": -3.55, "lower_mark_eV": -8.3, "upper_mark_eV": -0.8}, "Al 3p": {"electrons_per_atom": 2.1, "centre_eV": -3.65, "lower_mark_eV": -8.3, "upper_mark_eV": -0.7}}, "states_at_the_fermi_level_per_eV_per_atom": 0.25, "mean_states_per_eV_per_atom_in_ranges_from_the_fermi_level": {"−1.5 to 0 eV": 0.43, "−0.3 to 0 eV": 0.29, "0 to 0.3 eV": 0.26, "0 to 1.5 eV": 0.38}, "shares_at_the_fermi_level_percent": {"Ga 4p": 31, "Al 3p": 26, "Y 4d": 22, "Ga 4s": 9, "the rest": 13}, "states_at_the_fermi_level_per_eV_per_atom_of_its_element": {"Y 4d": 0.32, "Ga 4s": 0.044, "Ga 4p": 0.15, "Al 3p": 0.19}}, "structure": {"cell": {"a": 5.535, "b": 16.128, "c": 5.474, "beta": 110.68}, "sites": [["Y", "4e", 0, 0.165, 0.25], ["Ga", "4e", 0, 0.7389, 0.25], ["Ga", "8f", 0.1711, 0.3574, 0.1446], ["Al", "8f", 0.2407, 0.5005, 0.4513]], "relaxed_in": "r²SCAN", "starting_structure": "a calculated one from the Alexandria database"}, "ground_state": {"method": "r²SCAN", "program": "our DFT code", "energy_above_hull_meV_per_atom": 95, "magnetic_order": "none"}, "notes_on_the_results": {"notes": ["Within 1.5 eV of the Fermi level the density of states, per eV and atom and averaged over about 0.1 eV, is highest (0.54) at −1.05 eV. Within 1.5 eV of the Fermi level it is lowest (0.24) at +0.05 eV."]}, "run_times": {"this_property": ["Our DFT code, r²SCAN single point with density of states (12 atoms, 7×7×7 k-mesh, 13×13×13 k-mesh for the density of states): 75 s on 16 vCPUs (Intel Xeon)."]}}